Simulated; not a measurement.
{"formula": "Gd", "space_group": "P6_3/mmc", "property": "the elastic constants, and the bulk, shear and Young's moduli", "method": {"name": "small strains, starting from the crystal as relaxed in vdW-DF3-opt2", "program": "VASP 6.6.1", "run_in": "vdW-DF3-opt2", "as_run": ["VASP strained the relaxed crystal, in vdW-DF3-opt2."], "in_general": "The cell is strained slightly along each independent direction, its atoms are relaxed, and the elastic constants are read from the stresses, in the ground state's own method and magnetic order. The moduli are Hill's means for a dense polycrystal at 0 K. They say how a perfect crystal gives at first, and nothing of when it yields or breaks. Our DFT code, VASP or ABINIT gives the forces and stresses, and our own scripts fit the constants to them. Outside our DFT code they also relax the atoms, and they correct VASP's stress for its cutoff."}, "notes": ["VASP strained the relaxed crystal, in vdW-DF3-opt2."], "values": {"bulk_modulus_in_GPa": 37, "shear_modulus_in_GPa": 23, "Young's_modulus_in_GPa": 58}, "structure": {"cell": {"a": 3.57, "c": 5.691}, "sites": [["Gd", "2c", "1/3", "2/3", 0.25]], "relaxed_in": "vdW-DF3-opt2", "starting_structure": "a measured one from the Crystallography Open Database"}, "notes_on_the_results": {"notes": ["Elastic constants in GPa (atoms relaxed under strains of about 2%, x along a and y in the plane of a and b): C₁₁ = 72.3, C₁₂ = 25.0, C₁₃ = 16.4, C₃₃ = 74.5, C₄₄ = 20.2.", "A polycrystal, by Hill's mean: bulk modulus 37.2 GPa, shear modulus 23.3 GPa, Young's modulus 57.8 GPa, Poisson's ratio 0.24."]}, "run_times": {"this_calculation": ["The learned potential PET-OMat, finite-difference Hessian to precondition DFT's relaxation, 5 runs (2 atoms): 1 to 10 s each on 4 vCPUs (AMD EPYC), summing to 22 s.", "VASP, vdW-DF3-opt2 relaxation in a fixed cell for the elastic constants, 5 runs (2 atoms, 7,935 k-points, spin-polarised): from 3.4 min (1 step) to 53 min (2 steps) on 16 vCPUs, summing to 1.8 h.", "Together these used 28 vCPU-hours."]}}